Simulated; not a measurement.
{"formula": "VNi9Si2", "space_group": "P4/mmm", "property": "magnetocrystalline anisotropy and orbital moments", "method": {"name": "r²SCAN with spin–orbit coupling, in the projected form, by second variation, summed by tetrahedra", "program": "dft", "known_error": "On 20 ferromagnetic metals in our tests, given their measured structures and orders, it had the measured easy direction for 16 and the anisotropy constant within a factor of two for 10, but another order can reverse its sign. r²SCAN has no unique form for spins that can tilt. On 60 random magnets with small cells, in the DFT code but with smearing, older PAW data and coarser k-meshes, the spin–orbit part in its multicollinear form, which we trust less, differed from the projected form's by a median of 21%, and had the other sign for 6. In the projected form, second variation came within 10% of self-consistent runs for 56 of the 58 of those that had both."}, "notes": ["The anisotropy is for 0 K, and includes the dipolar energy. We haven't tested the orbital moments against measurements.", "An element's sites are numbered as they come in the structure."], "caution": "The crystal's structure or ground state is in some doubt; see the notes after the results.", "values": {"anisotropy_constant_MJ_per_m3": 0.011, "anisotropy_energy_meV_per_magnetic_atom": 0.0083, "easy_axis": "c", "direction_is_clear_of_the_k_point_error": true, "orbital_moments_μB": {"spins along c": {"V": -0.006, "Ni1": 0.004}, "spins along a": {"V": -0.001, "Ni1": 0.004}}}, "structure": {"cell": {"a": 3.485, "c": 10.432}, "sites": [["V", "1a", 0, 0, 0], ["Ni", "1c", 0.5, 0.5, 0], ["Ni", "2e", 0, 0.5, 0.5], ["Ni", "2h", 0.5, 0.5, 0.3344], ["Ni", "4i", 0, 0.5, 0.1682], ["Si", "2g", 0, 0, 0.3366]], "relaxed_in": "r²SCAN", "starting_structure": "a calculated one from the Alexandria database"}, "ground_state": {"method": "r²SCAN", "program": "dft", "energy_above_hull_meV_per_atom": 8, "magnetic_order": "ferromagnetic", "kind_of_order_is_decided_in_this_method": false}, "notes_on_the_results": {"notes": ["Spin–orbit coupling is added to the collinear state by second variation. In r²SCAN the spin moments within atomic spheres are V 0.25, Ni1 −0.05 μB.", "The easy axis is c. Spins at right angles to it, along a, cost 0.0083 meV per magnetic atom more, so K = 0.0105 MJ/m³, to within about 0.0011 from the k-points and how they are summed.", "In meV per magnetic atom, the energy along a less that along c is made of +0.0103 from spin–orbit coupling in second variation with smearing, −0.0018 from removing the smearing and −0.0002 from the dipolar fields between the atoms (without a sample's shape). Half the change in each element's spin–orbit energy is V +0.0007, Ni +0.0096, Si +0.0000. That splits what two elements cause together equally between them, and would add up to the first part if second order were exact.", "Orbital moments are means over a site's atoms, projected on orthogonalised (Löwdin) atomic orbitals, in second variation, and positive where parallel to the atom's spin.", "The dipolar part is summed over the spin density of the run without spin–orbit coupling. It leaves out each atom's field on itself, taking an atom to be all the points that lie nearest to it.", "In its projected form, r²SCAN sees the spin density only along the direction that is being tested, so a tilt of the spins away from that direction has no exchange field.", "The finest k-mesh has 2,304 points. The directions' energies are summed on it by tetrahedra, which have no smearing but converge more slowly with the k-mesh. The density, the spin and orbital moments and the elements' shares have a Gaussian smearing of 0.1 eV. The PAW data and the cutoff, of 528 eV, are the defaults of the DFT code.", "The remaining notes are on the crystal's structure and ground state.", "The magnetic order is undecided, since the lowest states are too close to rank with confidence. DFT often gives a metal weak moments that the real one lacks, so this one's may not be real."]}, "run_times": {"this_property": ["r²SCAN single point (12 atoms, 288 k-points, spin-polarised): 21 s on 4 vCPUs (Intel Xeon).", "NumPy and SciPy, dipolar sum over the spin density: 5 s on 4 vCPUs (Intel Xeon).", "r²SCAN single point with force-theorem magnetic anisotropy, continued from the converged state (12 atoms, 288 k-points, 2,304-point k-mesh for the non-self-consistent bands, spin-polarised): 3.5 min on 4 vCPUs (Intel Xeon).", "Together these used 16 vCPU-minutes."]}}